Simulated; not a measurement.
{"what": "Decomposition of Sc(N(CH3)2)3 in the gas", "formula": "ScC6H18N3", "about": "The first step by which one uncharged molecule falls into two, in the gas, which competes with atomic layer deposition. Routes of several steps, chains of radicals, reactions between molecules and those on surfaces weren't searched, and any of them can be far faster. The molecule is a precursor, a co-reactant or a possible by-product of a cycle that deposits a conductor, and may never have been made. Formulas show which atoms are joined, and no multiple bonds.", "method": {"program": "The DFT code, in Gaussian basis sets, with all electrons and scalar relativity (X2C), but for the values that are marked as in plane waves.", "search": "The learned potential OrbMol-v2 searched each species' shapes, conformers and spins. It also ranked the breaking of every bond outside a ring, and the usual eliminations, in which an atom or group moves through a ring of up to six to another that then leaves. It sought the saddles of up to six with low products. DFT followed the loss of each ligand from a metal, and what the potential found likeliest of the rest. Retro-ene steps, those that break two bonds of a ring, and most within one alkyl group weren't searched.", "structures": "The lowest few forms of each low spin, and the saddles, were relaxed in PBE0-D3(BJ), which also gave the harmonic vibrations. That used x2c-TZVPPall on C and H, and the energies' basis on other atoms.", "energies": "Single points on those structures, each with a search for lower electronic states, in x2c-TZVPPall (quadruple zeta from K on) with added diffuse functions, and with no counterpoise correction. Open shells are unrestricted, and so is a singlet where that lowers it. Each species has the spin that is lowest in ωB97M-V, which is the main method, and a saddle has the molecule's. ωB97M(2) is a double hybrid, which can fail badly for a partly filled d shell.", "CCSD(T)": "On restricted Hartree–Fock orbitals, in x2c-TZVPPall, plus MP2's change on going to x2c-QZVPPall with added diffuse functions. Hf to Hg instead have cc-pwCVTZ-PP and cc-pwCVQZ-PP, with core potentials. The valence is correlated, with any shells just under it. It isn't extrapolated to a complete basis.", "plane_waves": "Four functionals that are used on metals' surfaces are shown for comparison, and enter no rate. They are PAW single points on the same structures and spins, with 10 Å or more between periodic images, and cutoffs centred on 510 or 570 eV. RPBE has no dispersion, and optB88-vdW is close kin to rev-vdW-DF2, so their agreement shows little.", "thermal_terms": "An ideal gas of rigid rotors with unscaled harmonic vibrations, in one conformer. The entropy of modes under about 100 cm⁻¹ is damped by Grimme's formula. All the methods share these terms, and the spin–orbit shift.", "charges_and_bond_orders": "Intrinsic charges come from the DFT code's own form of intrinsic atomic orbitals, and bond orders are Wiberg–Mayer indices in similar orbitals.", "rates": "A channel with a saddle has transition-state theory's rate, with no tunnelling. One without is a rough ceiling, as no path was calculated: the equilibrium constant, times the rate at which its products would rejoin at every collision of hard spheres 5 Å across. That ceiling and kT/h cap every channel. A barrier to rejoining, a change of spin or the need to line up can make the real rate lower by powers of ten. Each is then slowed to 100 Pa of N2 by Lindemann and Hinshelwood's formula, with strong collisions and harmonic states. They're forward rates alone, and an error of 10 kJ/mol changes one 8-fold at 300 °C. The shared entropies' error can be tenfold too, and isn't in the spread."}, "check_against_measurements": "A check on 9 measured activation energies (of β-hydride elimination from alkyls of B, Al and Ga, and of the decay of SiH4, Si2H6 and GeH4) missed its marks, as only 5 gave a saddle in PBE0. With ωB97M-V added for such saddles, 9 of the same cases give one, and ωB97M-V is off by a mean of 10 kJ/mol (6.3%), and most on Si2H6, whose saddle lies under its products. Its changes between like molecules are 83% off, and too few are clear for a verdict. On 36 measured main-group bond enthalpies (nearly all to H, halogens or alkyls, and none of them to Ga or In), ωB97M-V is off by a mean of 10 kJ/mol (3.1%), and passes the marks that were set beforehand. On 30 measured transition metals' bond enthalpies (nearly all to F, Cl or methyl, and none of them to Zr or Hf), ωB97M-V is off by a mean of 18 kJ/mol (4.8%), and passes the marks that were set beforehand. On 19 measured enthalpies of splitting dimers (halides of Li, Na, K, Al, Ga, In, Sn and Fe, and Al2Me6), ωB97M-V is off by a mean of 5 kJ/mol (3.1%), and passes the marks that were set beforehand. Its cases on iron's chlorides hadn't all given a value. Those had too few cases like this molecule's fastest channel to check it. Against 5 measured rates of silanes' and aluminium alkyls' eliminations at high pressure, the rates were off by a mean factor of 18.1 in ωB97M-V, 19.8 in PBE0-D3(BJ) and 86.0 in r²SCAN-D4. As free-energy barriers, in ωB97M-V, 8 differences between them of over 0.2 eV (0.68 on average) were 29% off, and 100% had the right sign. So ωB97M-V missed our pass mark (tenfold, with differences under 50% off and 85% right in sign). No transition metal's rate was checked, nor the slowing at low pressure.", "searched": {"starts_of_the_molecule": 36, "channels_ranked_by_the_learned_potential": 6, "saddles_sought": 2, "saddles_that_it_found": 2}, "doubts": ["These are the rates of the route through single Sc(N(CH3)2)3 alone, and neither the vapour's rate nor a ceiling on it: at 300 °C it's mostly oligomers, which may decompose far faster by themselves."], "channels": [{"reaction": "Sc(N(CH3)2)3 → ScH(N(CH3)2)2 + CH3NCH2", "how": "H moves from C to Sc through a ring of 4 atoms, and the bond between that Sc and N breaks", "products_less_the_molecule": {"enthalpy_at_298_K_kJ_per_mol": {"ωB97M-V": 188.6, "PBE0-D3(BJ)": 202.9, "r²SCAN-D4": 199.0, "ωB97M(2)": 194.3, "CCSD(T)": 197.1}, "agreement": "They agree on its sign, and span 14 kJ/mol, or 8% of ωB97M-V's.", "the_same_in_plane_waves": {"rev-vdW-DF2": 185.5, "r²SCAN+rVV10": 200.4, "optB88-vdW": 186.4, "RPBE": 154.8}, "PBE0-D3(BJ)_entropy_at_298_K_and_1_bar_J_per_mol_K": 174}, "saddle": {"notes": "It's the lowest of 32 tries with the learned potential, refined in PBE0-D3(BJ). It was followed downhill to both sides in PBE0-D3(BJ). In ωB97M-V's enthalpy it lies below the separate products.", "over_the_molecule": {"enthalpy_at_298_K_kJ_per_mol": {"ωB97M-V": 110.6, "PBE0-D3(BJ)": 115.7, "r²SCAN-D4": 106.3, "ωB97M(2)": 112.2, "CCSD(T)": 109.5}, "agreement": "They agree on its sign, and span 9 kJ/mol, or 8% of ωB97M-V's.", "the_same_in_plane_waves": {"rev-vdW-DF2": 96.2, "r²SCAN+rVV10": 104.0, "optB88-vdW": 93.8, "RPBE": 105.8}, "PBE0-D3(BJ)_entropy_at_298_K_and_1_bar_J_per_mol_K": 7}, "in_PBE0-D3(BJ)": {"imaginary_wavenumber_cm⁻¹": 232, "breaking": [{"bond": "C–H", "length_Å": 2.144, "PBE0_order": 0.18}, {"bond": "Sc–N", "length_Å": 2.239, "PBE0_order": 0.39}], "forming": [{"bond": "Sc–H", "length_Å": 1.931, "PBE0_order": 0.57}], "atoms_Å": "Sc 0.000 0.000 0.000; C 2.645 -1.620 -0.061; H 3.599 -1.224 -0.445; H 2.897 -2.412 0.662; H 2.134 -2.100 -0.901; N 1.825 -0.596 0.521; C 2.465 0.041 1.642; H 2.695 -0.670 2.452; H 3.413 0.527 1.364; H 1.823 0.825 2.064; C -1.657 0.757 -2.231; H -1.393 1.475 -3.022; H -1.956 1.353 -1.357; H -2.556 0.218 -2.576; N -0.572 -0.128 -1.904; C -0.130 -0.894 -3.032; H 0.217 -0.255 -3.859; H 0.701 -1.548 -2.756; H -0.930 -1.534 -3.440; C -2.912 -1.244 0.609; H -3.692 -0.646 1.094; H -3.162 -2.301 0.710; H -2.898 -1.018 -0.460; N -1.605 -1.016 1.184; C -1.489 -0.131 2.107; H -0.540 -0.019 2.623; H -0.646 1.510 1.014; H -2.339 0.414 2.520"}}, "ceiling_on_the_forward_rate_at_300_°C": {"log10_per_s_in_100_Pa_of_N2": {"ωB97M-V": 2.0, "PBE0-D3(BJ)": 0.7, "r²SCAN-D4": 1.0, "ωB97M(2)": 1.5, "CCSD(T)": 1.2}, "in_ωB97M-V": {"at_high_pressure": {"log10_per_s": 2.0, "Arrhenius_energy_kJ_per_mol": 190, "log10_of_the_prefactor_per_s": 19.3}, "log10_of_the_share_of_10_Pa_of_this_reactant_that_this_step_alone_would_split_at_equilibrium": -1.9}}}, {"reaction": "Sc(N(CH3)2)3 → Sc(CH3NCH2)(N(CH3)2) + HN(CH3)2", "how": "H moves from C to N through a ring of 5 atoms, and the bond between that N and Sc breaks", "products_less_the_molecule": {"enthalpy_at_298_K_kJ_per_mol": {"ωB97M-V": 245.0, "PBE0-D3(BJ)": 245.1, "r²SCAN-D4": 242.9, "ωB97M(2)": 249.1, "CCSD(T)": 255.6}, "agreement": "They agree on its sign, and span 13 kJ/mol, or 5% of ωB97M-V's.", "the_same_in_plane_waves": {"rev-vdW-DF2": 233.6, "r²SCAN+rVV10": 243.6, "optB88-vdW": 240.9, "RPBE": 205.5}, "PBE0-D3(BJ)_entropy_at_298_K_and_1_bar_J_per_mol_K": 174}, "saddle": {"notes": "It's the lowest of 24 tries with the learned potential, refined in PBE0-D3(BJ). Only the potential's own saddle, which lies close by, was followed downhill to both sides. In ωB97M-V's enthalpy it lies below the separate products.", "over_the_molecule": {"enthalpy_at_298_K_kJ_per_mol": {"ωB97M-V": 157.2, "PBE0-D3(BJ)": 143.9, "r²SCAN-D4": 142.1, "ωB97M(2)": 156.0, "CCSD(T)": 154.6}, "agreement": "They agree on its sign, and span 15 kJ/mol, or 10% of ωB97M-V's.", "the_same_in_plane_waves": {"rev-vdW-DF2": 134.3, "r²SCAN+rVV10": 139.7, "optB88-vdW": 141.2, "RPBE": 142.5}, "PBE0-D3(BJ)_entropy_at_298_K_and_1_bar_J_per_mol_K": 3}, "in_PBE0-D3(BJ)": {"imaginary_wavenumber_cm⁻¹": 1282, "breaking": [{"bond": "C–H", "length_Å": 1.548, "PBE0_order": 0.36}, {"bond": "Sc–N", "length_Å": 2.164, "PBE0_order": 0.47}], "forming": [{"bond": "N–H", "length_Å": 1.277, "PBE0_order": 0.45}], "atoms_Å": "Sc 0.000 0.000 0.000; C 2.826 -0.817 -0.594; H 3.719 -0.174 -0.553; H 3.183 -1.859 -0.557; H 2.376 -0.670 -1.584; N 1.886 -0.520 0.455; C 2.467 -0.711 1.757; H 2.812 -1.746 1.908; H 3.340 -0.060 1.923; H 1.738 -0.493 2.541; C -2.028 0.418 -2.473; H -1.640 1.078 -3.257; H -2.487 1.044 -1.703; H -2.820 -0.197 -2.921; N -0.982 -0.392 -1.888; C -0.458 -1.385 -2.798; H 0.086 -0.927 -3.633; H 0.237 -2.051 -2.278; H -1.254 -2.010 -3.225; C -1.907 -0.984 0.641; H -2.956 -0.877 0.318; H -1.827 -1.913 1.226; H -1.491 -0.933 -0.849; N -1.389 0.189 1.326; C -1.984 0.548 2.575; H -1.942 -0.276 3.303; H -1.468 1.407 3.014; H -3.045 0.819 2.464"}}, "ceiling_on_the_forward_rate_at_300_°C": {"log10_per_s_in_100_Pa_of_N2": {"ωB97M-V": -3.2, "PBE0-D3(BJ)": -3.2, "r²SCAN-D4": -3.0, "ωB97M(2)": -3.5, "CCSD(T)": -4.1}, "in_ωB97M-V": {"at_high_pressure": {"log10_per_s": -3.2, "Arrhenius_energy_kJ_per_mol": 246, "log10_of_the_prefactor_per_s": 19.3}, "log10_of_the_share_of_10_Pa_of_this_reactant_that_this_step_alone_would_split_at_equilibrium": -4.5}}}, {"reaction": "Sc(N(CH3)2)3 → Sc(N(CH3)2)2(CH3N) + CH3", "how": "a covalent bond breaks", "products_less_the_molecule": {"enthalpy_at_298_K_kJ_per_mol": {"ωB97M-V": 335.5, "PBE0-D3(BJ)": 328.1, "r²SCAN-D4": 300.9, "ωB97M(2)": 343.0, "CCSD(T)": 337.7}, "agreement": "They agree on its sign, and span 42 kJ/mol, or 13% of ωB97M-V's.", "the_same_in_plane_waves": {"rev-vdW-DF2": 330.3, "r²SCAN+rVV10": 303.7, "optB88-vdW": 322.0, "RPBE": 287.2}, "PBE0-D3(BJ)_entropy_at_298_K_and_1_bar_J_per_mol_K": 183}, "ceiling_on_the_forward_rate_at_300_°C": {"log10_per_s_in_100_Pa_of_N2": {"ωB97M-V": -11.0, "PBE0-D3(BJ)": -10.4, "r²SCAN-D4": -7.9, "ωB97M(2)": -11.7, "CCSD(T)": -11.2}, "in_ωB97M-V": {"at_high_pressure": {"log10_per_s": -11.0, "Arrhenius_energy_kJ_per_mol": 335, "log10_of_the_prefactor_per_s": 19.5}, "log10_of_the_share_of_10_Pa_of_this_reactant_that_this_step_alone_would_split_at_equilibrium": -8.5}}}, {"reaction": "Sc(N(CH3)2)3 → Sc(N(CH3)2)2 + N(CH3)2", "how": "a ligand leaves the metal", "products_less_the_molecule": {"enthalpy_at_298_K_kJ_per_mol": {"ωB97M-V": 365.5, "PBE0-D3(BJ)": 346.4, "r²SCAN-D4": 339.1, "ωB97M(2)": 360.5, "CCSD(T)": 375.5}, "agreement": "They agree on its sign, and span 36 kJ/mol, or 10% of ωB97M-V's.", "the_same_in_plane_waves": {"rev-vdW-DF2": 340.0, "r²SCAN+rVV10": 338.5, "optB88-vdW": 343.0, "RPBE": 308.6}, "PBE0-D3(BJ)_entropy_at_298_K_and_1_bar_J_per_mol_K": 193}, "ceiling_on_the_forward_rate_at_300_°C": {"log10_per_s_in_100_Pa_of_N2": {"ωB97M-V": -13.4, "PBE0-D3(BJ)": -11.6, "r²SCAN-D4": -10.9, "ωB97M(2)": -12.9, "CCSD(T)": -14.3}, "in_ωB97M-V": {"at_high_pressure": {"log10_per_s": -13.4, "Arrhenius_energy_kJ_per_mol": 364, "log10_of_the_prefactor_per_s": 19.8}, "log10_of_the_share_of_10_Pa_of_this_reactant_that_this_step_alone_would_split_at_equilibrium": -9.6}}}], "oligomers": {"Sc2(N(CH3)2)6 → 2 Sc(N(CH3)2)3": {"enthalpy_at_298_K_kJ_per_mol": {"ωB97M-V": 254.1, "PBE0-D3(BJ)": 248.7, "r²SCAN-D4": 240.5, "ωB97M(2)": 262.3}, "agreement": "They agree on its sign, and span 22 kJ/mol, or 9% of ωB97M-V's.", "the_same_in_plane_waves": {"rev-vdW-DF2": 228.4, "r²SCAN+rVV10": 249.1, "optB88-vdW": 244.9, "RPBE": 130.6}, "PBE0-D3(BJ)_entropy_at_298_K_and_1_bar_J_per_mol_K": 194}, "log10_of_the_share_of_formula_units_that_are_single_in_10_Pa": {"100 °C": {"ωB97M-V": -11.0, "PBE0-D3(BJ)": -10.6, "r²SCAN-D4": -10.0, "ωB97M(2)": -11.6}, "200 °C": {"ωB97M-V": -7.2, "PBE0-D3(BJ)": -6.9, "r²SCAN-D4": -6.5, "ωB97M(2)": -7.7}, "300 °C": {"ωB97M-V": -4.8, "PBE0-D3(BJ)": -4.5, "r²SCAN-D4": -4.2, "ωB97M(2)": -5.2}, "400 °C": {"ωB97M-V": -3.1, "PBE0-D3(BJ)": -2.9, "r²SCAN-D4": -2.6, "ωB97M(2)": -3.4}}}, "these_channels_together": {"conditions": "10 Pa of the vapour in 100 Pa of N2. In ωB97M-V at 300 °C the fastest is Sc(N(CH3)2)3 → ScH(N(CH3)2)2 + CH3NCH2, which has only a ceiling. The vapour is then mostly oligomers, whose own channels weren't calculated, so this is only the route through the few single molecules, and not the vapour's rate.", "fastest_of_them_at_300_°C": "the same in every method", "log10_of_the_ceiling_on_the_forward_rate_by_way_of_single_molecules_per_s": {"100 °C": {"ωB97M-V": -18.3, "PBE0-D3(BJ)": -19.9, "r²SCAN-D4": -18.8, "ωB97M(2)": -19.7, "CCSD(T)": -19.5}, "200 °C": {"ωB97M-V": -8.9, "PBE0-D3(BJ)": -10.2, "r²SCAN-D4": -9.3, "ωB97M(2)": -10.0, "CCSD(T)": -9.9}, "300 °C": {"ωB97M-V": -2.8, "PBE0-D3(BJ)": -3.9, "r²SCAN-D4": -3.2, "ωB97M(2)": -3.7, "CCSD(T)": -3.6}, "400 °C": {"ωB97M-V": 1.4, "PBE0-D3(BJ)": 0.6, "r²SCAN-D4": 1.2, "ωB97M(2)": 0.7, "CCSD(T)": 0.8}}, "spread_across_methods_in_powers_of_ten": {"100 °C": 1.6, "200 °C": 1.3, "300 °C": 1.1, "400 °C": 0.9}, "°C_at_which_the_ceiling_on_the_forward_rate_by_way_of_single_molecules_reaches_0.01_per_s": {"ωB97M-V": 315, "PBE0-D3(BJ)": 340, "r²SCAN-D4": 325, "ωB97M(2)": 335, "CCSD(T)": 335}, "°C_at_which_Sc(N(CH3)2)3 → ScH(N(CH3)2)2 + CH3NCH2_alone_would_split_1%_of_10_Pa_of_its_reactant_at_equilibrium": {"ωB97M-V": 295, "PBE0-D3(BJ)": 335, "r²SCAN-D4": 325, "ωB97M(2)": 310, "CCSD(T)": 320}}, "species": [{"species": "Sc(N(CH3)2)3", "spin_in_ωB97M-V": "singlet", "in_PBE0-D3(BJ)": {"ligands": [{"ligand": "N(CH3)2", "count": 3, "distances_Å": {"Sc–N": [2.004]}, "summed_bond_order": 0.87, "intrinsic_charge_e": -0.44}], "centre's_charge_e": {"intrinsic": 1.33, "Bader": 1.96}, "dipole_moment_D": 0.01, "highest_filled_level_eV": -5.62, "orbital_gap_eV": 4.54, "zero_point_energy_kJ_per_mol": 638.2, "entropy_at_298_K_J_per_mol_K": 514, "atoms_Å": "Sc 0.000 0.000 0.000; C 3.041 -0.053 -0.322; H 3.726 0.747 0.001; H 3.638 -0.977 -0.381; H 2.719 0.193 -1.338; N 1.914 -0.186 0.564; C 2.343 -0.475 1.908; H 2.934 -1.403 1.960; H 2.972 0.326 2.328; H 1.487 -0.603 2.577; C -1.730 0.335 -2.499; H -1.559 1.085 -3.288; H -2.356 0.809 -1.738; H -2.322 -0.475 -2.955; N -0.494 -0.143 -1.935; C 0.344 -0.735 -2.946; H 0.623 -0.016 -3.732; H 1.271 -1.123 -2.514; H -0.154 -1.579 -3.449; C -2.830 0.111 1.156; H -3.417 1.037 1.261; H -3.249 -0.612 1.873; H -3.021 -0.285 0.154; N -1.423 0.329 1.371; C -1.171 0.816 2.703; H -1.495 0.103 3.477; H -0.105 1.006 2.859; H -1.700 1.761 2.901"}}, {"species": "Sc2(N(CH3)2)6", "spin_in_ωB97M-V": "singlet", "in_PBE0-D3(BJ)": {"ligands": [{"ligand": "N(CH3)2", "count": 4, "distances_Å": {"Sc–N": [1.998]}, "summed_bond_order": 0.85, "intrinsic_charge_e": -0.42}, {"ligand": "N(CH3)2, bridging", "count": 2, "distances_Å": {"Sc–N": [2.196, 2.217]}, "summed_bond_order": 0.92, "intrinsic_charge_e": -0.42}], "distances_from_the_first_centre_to_the_others_Å": [3.194], "first_centre's_charge_e": {"intrinsic": 1.28, "Bader": 1.97}, "atoms_Å": "Sc 0.000 0.000 0.000; C 1.678 2.637 0.798; H 1.560 3.143 1.770; H 1.907 3.422 0.060; H 2.558 1.994 0.871; N 0.517 1.880 0.435; C -0.645 2.717 0.289; H -0.512 3.497 -0.478; H -1.523 2.129 -0.022; H -0.925 3.225 1.226; C -2.041 0.265 2.366; H -1.328 0.997 2.748; H -2.572 -0.169 3.225; H -2.789 0.807 1.773; N -1.359 -0.755 1.580; C -2.337 -1.710 1.066; H -1.845 -2.545 0.558; H -3.027 -1.252 0.345; H -2.951 -2.139 1.871; C -0.814 0.819 -2.832; H -1.853 0.989 -3.160; H -0.438 1.760 -2.423; H -0.230 0.601 -3.740; N -0.716 -0.241 -1.862; C -1.200 -1.479 -2.406; H -1.128 -2.293 -1.679; H -2.257 -1.417 -2.714; H -0.631 -1.795 -3.295; Sc 0.243 -1.891 2.563; C 1.245 -4.438 3.163; H 2.036 -3.672 3.205; H 1.572 -5.186 2.421; H 1.250 -4.934 4.147; N -0.027 -3.851 2.836; C -1.072 -4.828 2.763; H -2.028 -4.358 2.518; H -1.207 -5.366 3.714; H -0.876 -5.593 1.994; C 1.476 -2.710 -0.127; H 0.486 -3.156 -0.256; H 1.872 -2.485 -1.127; H 2.119 -3.484 0.312; N 1.410 -1.522 0.718; C 2.756 -1.001 0.925; H 3.415 -1.753 1.379; H 2.742 -0.139 1.594; H 3.231 -0.693 -0.018; C 1.503 -1.416 5.384; H 1.304 -2.487 5.478; H 2.583 -1.263 5.544; H 0.987 -0.913 6.217; N 1.069 -0.929 4.105; C 1.316 0.480 3.957; H 0.984 0.845 2.975; H 2.387 0.731 4.042; H 0.787 1.083 4.713"}}, {"species": "Sc(N(CH3)2)2", "spin_in_ωB97M-V": "doublet", "spins_relaxed_in_DFT": ["doublet"], "in_PBE0-D3(BJ)": {"ligands": [{"ligand": "N(CH3)2", "count": 2, "distances_Å": {"Sc–N": [1.961]}, "summed_bond_order": 0.97, "intrinsic_charge_e": -0.39}], "centre's_charge_e": {"intrinsic": 0.77, "Bader": 1.3}, "atoms_Å": "Sc 0.000 0.000 0.000; C 2.692 -0.952 0.241; H 2.997 -2.008 0.263; H 3.596 -0.348 0.073; H 2.331 -0.706 1.251; N 1.674 -0.697 -0.748; C 2.110 -1.012 -2.079; H 2.989 -0.420 -2.375; H 1.318 -0.809 -2.804; H 2.386 -2.072 -2.181; C -1.767 0.352 -2.559; H -0.888 -0.041 -3.076; H -2.614 -0.309 -2.797; H -1.995 1.336 -2.995; N -1.531 0.434 -1.145; C -2.669 0.950 -0.425; H -3.561 0.318 -0.547; H -2.937 1.968 -0.743; H -2.462 1.000 0.655"}}, {"species": "N(CH3)2", "spin_in_ωB97M-V": "doublet", "in_PBE0-D3(BJ)": {"bond_lengths_Å": {"C–H": [1.09, 1.1], "C–N": [1.43]}, "atoms_Å": "C 0.000 0.000 0.000; H 0.303 0.885 -0.580; H 0.842 -0.690 0.051; H -0.813 -0.475 -0.570; N -0.434 0.366 1.310; C -1.540 1.269 1.267; H -2.394 0.826 0.733; H -1.858 1.538 2.274; H -1.280 2.189 0.720"}}, {"species": "Sc(N(CH3)2)2(CH3N)", "spin_in_ωB97M-V": "doublet", "spins_relaxed_in_DFT": ["doublet"], "in_PBE0-D3(BJ)": {"ligands": [{"ligand": "CH3N", "count": 1, "distances_Å": {"Sc–N": [1.98]}, "summed_bond_order": 0.95, "intrinsic_charge_e": -0.43}, {"ligand": "N(CH3)2", "count": 2, "distances_Å": {"Sc–N": [1.994]}, "summed_bond_order": 0.88, "intrinsic_charge_e": -0.43}], "centre's_charge_e": {"intrinsic": 1.3, "Bader": 1.96}, "atoms_Å": "Sc 0.000 0.000 0.000; C 2.371 0.215 -2.397; H 3.301 0.707 -2.079; H 1.956 0.843 -3.205; H 2.618 -0.746 -2.872; N 1.405 0.112 -1.390; C -2.884 1.099 0.539; H -2.799 0.472 1.431; H -3.776 0.763 -0.012; H -3.088 2.126 0.879; N -1.694 1.019 -0.262; C -1.790 1.834 -1.447; H -2.626 1.530 -2.096; H -0.874 1.762 -2.047; H -1.937 2.900 -1.210; C 1.567 -1.864 1.660; H 2.169 -1.677 0.762; H 2.184 -1.582 2.527; H 1.405 -2.952 1.720; N 0.327 -1.130 1.610; C -0.476 -1.358 2.778; H -0.745 -2.420 2.897; H -1.410 -0.791 2.730; H 0.041 -1.056 3.702"}}, {"species": "CH3", "spin_in_ωB97M-V": "doublet", "in_PBE0-D3(BJ)": {"bond_lengths_Å": {"C–H": [1.08]}, "atoms_Å": "C 0.000 0.000 0.000; H 0.208 0.568 0.894; H -0.318 -1.029 0.076; H 0.110 0.460 -0.970"}}, {"species": "ScH(N(CH3)2)2", "spin_in_ωB97M-V": "singlet", "in_PBE0-D3(BJ)": {"ligands": [{"ligand": "N(CH3)2", "count": 2, "distances_Å": {"Sc–N": [1.973]}, "summed_bond_order": 0.94, "intrinsic_charge_e": -0.39}, {"ligand": "H", "count": 1, "distances_Å": {"Sc–H": [1.869]}, "summed_bond_order": 0.75, "intrinsic_charge_e": -0.47}], "centre's_charge_e": {"intrinsic": 1.25, "Bader": 1.93}, "atoms_Å": "Sc 0.000 0.000 0.000; C 1.425 -1.351 2.105; H 1.854 -2.362 2.039; H 1.856 -0.871 2.996; H 0.349 -1.470 2.292; N 1.654 -0.582 0.906; C 3.051 -0.405 0.625; H 3.195 0.178 -0.288; H 3.568 -1.367 0.486; H 3.572 0.122 1.438; C -1.247 1.402 -2.183; H -1.404 2.490 -2.238; H -2.041 0.995 -1.542; H -1.408 0.997 -3.193; N 0.056 1.064 -1.661; C 1.123 1.579 -2.473; H 2.096 1.306 -2.055; H 1.084 1.187 -3.500; H 1.092 2.676 -2.548; H -1.655 -0.465 0.734"}}, {"species": "CH3NCH2", "spin_in_ωB97M-V": "singlet", "in_PBE0-D3(BJ)": {"bond_lengths_Å": {"C–H": [1.09, 1.1], "C–N": [1.26, 1.44]}, "atoms_Å": "C 0.000 0.000 0.000; H 0.490 0.944 -0.275; H -1.029 0.052 0.350; N 0.572 -1.117 -0.072; C 1.933 -1.149 -0.540; H 2.561 -1.608 0.227; H 1.991 -1.792 -1.421; H 2.336 -0.158 -0.790"}}, {"species": "Sc(CH3NCH2)(N(CH3)2)", "spin_in_ωB97M-V": "singlet", "spins_relaxed_in_DFT": ["singlet", "triplet"], "in_PBE0-D3(BJ)": {"ligands": [{"ligand": "CH3NCH2", "count": 1, "distances_Å": {"Sc–C": [2.116], "Sc–N": [1.9]}, "summed_bond_order": 1.84, "intrinsic_charge_e": -0.74}, {"ligand": "N(CH3)2", "count": 1, "distances_Å": {"Sc–N": [2.003]}, "summed_bond_order": 0.81, "intrinsic_charge_e": -0.45}], "centre's_charge_e": {"intrinsic": 1.19, "Bader": 1.81}, "atoms_Å": "Sc 0.000 0.000 0.000; C -0.970 1.750 -0.687; H -1.949 1.714 -1.185; H -0.779 2.772 -0.332; N 0.112 1.174 -1.490; C 0.295 1.646 -2.827; H -0.627 1.561 -3.419; H 0.592 2.704 -2.850; H 1.074 1.071 -3.336; C -1.819 -1.769 0.969; H -2.010 -0.710 1.236; H -1.801 -2.329 1.917; H -2.714 -2.090 0.413; N -0.603 -1.899 0.208; C -0.385 -3.238 -0.253; H 0.530 -3.296 -0.848; H -0.281 -3.953 0.579; H -1.211 -3.603 -0.882"}}, {"species": "HN(CH3)2", "spin_in_ωB97M-V": "singlet", "in_PBE0-D3(BJ)": {"bond_lengths_Å": {"C–H": [1.09, 1.1], "C–N": [1.45], "N–H": [1.01]}, "atoms_Å": "C 0.000 0.000 0.000; H -0.868 -0.658 0.091; H -0.229 0.743 -0.765; H 0.844 -0.614 -0.354; N 0.241 0.653 1.266; H 0.952 1.363 1.157; C 0.626 -0.271 2.308; H 1.496 -0.897 2.051; H -0.209 -0.944 2.522; H 0.853 0.274 3.225"}}], "relaxed_again_in_plane_waves": {"method": "From the same search, relaxed in rev-vdW-DF2 with the spin held, and with vibrations by finite differences. Its entropy is harmonic, at 1 bar, with softer modes raised to 50 cm⁻¹.", "species": [{"species": "Sc(N(CH3)2)3", "in_rev-vdW-DF2": {"spin": "singlet", "entropy_at_298_K_J_per_mol_K": 534, "wavenumbers_cm⁻¹_(imaginary_as_negative)": "23 33 33 56 84 98 99 146 146 188 188 207 248 254 254 277 290 293 293 333 334 497 554 554 937 937 952 1048 1048 1048 1065 1065 1067 1112 1114 1114 1137 1144 1145 1229 1229 1229 1387 1392 1392 1412 1412 1418 1418 1418 1423 1427 1432 1432 1448 1450 1450 1464 1464 1466 2833 2833 2833 2838 2838 2844 2855 2855 2855 2866 2866 2866 2966 2967 2967 2975 2975 2976"}}, {"species": "Sc2(N(CH3)2)6", "in_rev-vdW-DF2": {"spin": "singlet", "entropy_at_298_K_J_per_mol_K": 881, "wavenumbers_cm⁻¹_(imaginary_as_negative)": "29 32 39 45 52 55 70 77 79 85 88 92 101 102 109 114 123 130 135 141 147 154 170 183 187 192 192 201 229 233 238 238 251 253 257 265 267 281 290 298 302 303 321 325 336 341 351 416 461 466 516 528 542 550 889 898 929 930 941 946 1035 1036 1047 1051 1053 1054 1063 1064 1065 1065 1073 1073 1098 1102 1111 1111 1112 1112 1124 1125 1142 1152 1153 1157 1206 1207 1226 1229 1232 1234 1387 1389 1390 1393 1393 1396 1400 1401 1408 1411 1412 1415 1416 1419 1420 1422 1422 1424 1426 1427 1428 1430 1432 1434 1445 1447 1448 1448 1450 1453 1461 1463 1464 1467 1468 1468 2815 2816 2820 2824 2824 2829 2830 2833 2839 2841 2844 2846 2851 2852 2854 2856 2856 2857 2860 2863 2884 2886 2887 2894 2899 2900 2909 2958 2966 2978 2984 2984 2985 2985 3002 3008"}}]}, "notes_on_the_results": {"doubts": ["The splitting of Sc2(N(CH3)2)6 isn't counted as decomposition. In ωB97M-V, under 0.1% of the formula units in 10 Pa are single Sc(N(CH3)2)3 at 100 °C, and under 0.1% at 400 °C. The total lacks their reactions with each other, and the oligomers' own channels."]}, "run_times": ["search over shapes, conformers and spins, with the learned potential OrbMol-v2, 2 runs (28 to 56 atoms): 153 to 783 s each on 16 vCPUs (AMD EPYC, Intel Xeon).", "rev-vdW-DF2 relaxations and vibrations in plane waves, in the DFT code (28 atoms): 1,255 s on 16 vCPUs (AMD EPYC).", "single points in four functionals in plane waves, in the DFT code, 7 runs (18 to 28 atoms): 77 to 205 s each on 16 vCPUs (AMD EPYC).", "rev-vdW-DF2 relaxations and vibrations in plane waves, in the DFT code (56 atoms): 3,187 s on 32 vCPUs (AMD EPYC).", "single points in four functionals in plane waves, in the DFT code, 2 runs (56 atoms): 115 to 121 s each on 32 vCPUs (AMD EPYC).", "PBE0-D3(BJ) relaxations and vibrations, in the DFT code (28 atoms): 115 s on 16 vCPUs (AMD EPYC).", "single points in four functionals, with PBE0's charges and bond orders, in the DFT code, 3 runs (28 atoms): 124 to 140 s each on 16 vCPUs (AMD EPYC).", "survey of the ways to fall apart, with the learned potential OrbMol-v2 (28 atoms): 80 s on 16 vCPUs (AMD EPYC).", "CCSD(T) in a triple-zeta basis, and MP2 in a quadruple-zeta one, in the DFT code, 2 runs (28 atoms): 38 to 40 s each on one H200.", "PBE0-D3(BJ) relaxations and vibrations, in the DFT code (56 atoms): 1,058 s on 32 vCPUs (AMD EPYC).", "single points in four functionals, with PBE0's charges and bond orders, in the DFT code (56 atoms): 344 s on 32 vCPUs (AMD EPYC).", "search over shapes, conformers and spins, with the learned potential OrbMol-v2, 8 runs (4 to 24 atoms): 13 to 273 s each on 4 vCPUs (AMD EPYC, Intel Xeon).", "PBE0-D3(BJ) relaxations and vibrations, in the DFT code, 4 runs (18 to 24 atoms): 147 to 610 s each on 8 vCPUs (AMD EPYC).", "single points in four functionals, with PBE0's charges and bond orders, in the DFT code, 4 runs (18 to 24 atoms): 136 to 478 s each on 8 vCPUs (AMD EPYC).", "CCSD(T) in a triple-zeta basis, and MP2 in a quadruple-zeta one, in the DFT code, in which at least one calculation stopped for want of memory (19 atoms): 183 s on 16 vCPUs (AMD EPYC).", "CCSD(T) in a triple-zeta basis, and MP2 in a quadruple-zeta one, in the DFT code (19 atoms): 1,455 s on 32 vCPUs (AMD EPYC).", "single points in four functionals in plane waves, in the DFT code, 5 runs (4 to 19 atoms): 61 to 300 s each on 8 vCPUs (AMD EPYC).", "PBE0-D3(BJ) relaxations and vibrations, in the DFT code, 4 runs (4 to 10 atoms): 8 to 37 s each on 4 vCPUs (AMD EPYC).", "single points in four functionals, with PBE0's charges and bond orders, in the DFT code, 4 runs (4 to 10 atoms): 8 to 22 s each on 4 vCPUs (AMD EPYC).", "CCSD(T) in a triple-zeta basis, and MP2 in a quadruple-zeta one, in the DFT code, 3 runs (8 to 10 atoms): 8 to 25 s each on 8 vCPUs (AMD EPYC).", "CCSD(T) in a triple-zeta basis, and MP2 in a quadruple-zeta one, in the DFT code, 2 runs (24 to 28 atoms): 39 to 95 s each on one H100.", "single points in four functionals in plane waves, in the DFT code, in which at least one calculation stopped for want of memory, 3 runs (18 to 24 atoms): 114 to 118 s each on 8 vCPUs (AMD EPYC).", "CCSD(T) in a triple-zeta basis, and MP2 in a quadruple-zeta one, in the DFT code (4 atoms): 4 s on 4 vCPUs (AMD EPYC).", "search for a saddle point, with the learned potential OrbMol-v2, 2 runs (28 atoms): 563 to 576 s each on 16 vCPUs (AMD EPYC).", "CCSD(T) in a triple-zeta basis, and MP2 in a quadruple-zeta one, in the DFT code, 2 runs (18 to 20 atoms): 319 to 439 s each on 16 vCPUs (AMD EPYC).", "PBE0-D3(BJ) saddle search and vibrations, in the DFT code, 2 runs (28 atoms): 172 to 490 s each on 16 vCPUs (AMD EPYC)."]}